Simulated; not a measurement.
{"formula": "Sr3Ca5Te8", "space_group": "R-3m", "property": "spin–orbit splittings at the band edges", "method": {"name": "r²SCAN with spin–orbit coupling", "program": "dft", "known_error": "In our tests on 11 semiconductors with no atom heavier than tellurium, r²SCAN's split-off energies were typically 5% under the measured ones (in Carrier and Wei, arXiv:cond-mat/0403409), while its gaps are usually too narrow, and its spin splittings have had only one test against measurement (Sakano et al., arXiv:1205.3005)."}, "notes": ["The bands, and so the gap, were made self-consistent with spin–orbit coupling, with no atom moved.", "The crystal has an inversion, which with time reversal keeps every level twofold, so no band's spins are split.", "The remaining notes are on the crystal's structure and ground state.", "The gap in r²SCAN+rVV10 is typically 20 to 30% too narrow, by our tests.", "With spin–orbit coupling a gap in r²SCAN+rVV10 is usually too narrow, so it needn't be nearer the real one than the gap without."], "values": {"r²SCAN_gap_without_the_coupling_eV": 1.98, "r²SCAN_gap_with_the_coupling_eV": 1.7, "valence_top_at": "Γ", "conduction_bottom_at": "Γ", "valence_split_off_energy_eV": 0.87, "valence_spin_splitting_meV": 0, "valence_spin_splitting_coefficient_α_eV_Å": 0, "conduction_spin_splitting_meV": 0, "conduction_spin_splitting_coefficient_α_eV_Å": 0}, "structure": {"cell": {"a": 9.147, "c": 22.417}, "sites": [["Sr", "9d", 0.5, 0, 0.5], ["Ca", "3a", 0, 0, 0], ["Ca", "3b", 0, 0, 0.5], ["Ca", "9e", 0.5, 0, 0], ["Te", "6c", 0, 0, 0.2543], ["Te", "18h", 0.1638, 0.8362, 0.5862]], "relaxed_in": "r²SCAN+rVV10", "starting_structure": "a calculated one from the Alexandria database"}, "ground_state": {"method": "r²SCAN+rVV10", "program": "dft", "energy_above_hull_meV_per_atom": 9, "magnetic_order": "none"}, "notes_on_the_results": {"notes": ["Without the coupling, the valence edge at Γ has three levels within 9.7 meV. With it, the second pair of levels there lies 6.8 meV lower than the first, and the third 869 meV lower. That fits one threefold level which the crystal field has split, with a split-off energy of 866 meV, though the levels' orbitals weren't examined.", "Without the coupling, the conduction edge at Γ has three levels within 15 meV. With it, the second pair of levels there lies 14 meV higher than the first, and the third 15 meV higher. The closest fit to one threefold level has a split-off energy of 1.0 meV. That doesn't count as a value, since unrelated levels can fit so small an energy by chance."]}, "run_times": {"this_property": ["r²SCAN single point, 2 runs (16 atoms): 13 s (16 k-points) and 25 s (4×4×4 k-mesh) on 4 vCPUs (AMD EPYC).", "r²SCAN single point with band energies (16 atoms, 16 k-points, bands at 35 k-points): 14 s on 16 vCPUs (AMD EPYC).", "r²SCAN single point with band energies (16 atoms, 16 k-points, bands at 3 k-points): 16 s on 4 vCPUs (AMD EPYC).", "r²SCAN+SOC single point with band energies (16 atoms, 16 k-points, with a search for the band edges over many further k-points): 21 s on 16 vCPUs (AMD EPYC).", "Together these used 13 vCPU-minutes."]}}